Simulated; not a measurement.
{"formula": "Ca9CdO10", "space_group": "C2/m", "property": "point defect", "of": {"defect": "Li on Cd's site"}, "method": {"name": "DD-RSH-CAM supercell at one k-point, with the atoms held where r²SCAN left them after a search in PBEsol, and corrected for its size", "program": "VASP 6.6.1, with our DFT code for the band gap and the permittivities, and pydefect 0.10.1 for the correction", "known_error": "Four deep acceptors' levels were 0.4 to 1.2 eV deeper than measured."}, "notes": ["Charges from +1 to −1 were calculated, in a supercell of 60 atoms whose images lie 9.6 Å apart. There, at one mean-value k-point, away from Γ, VASP relaxed ten defect structures with PBEsol, and then, with r²SCAN, the best at each charge that the defect held. A relaxation stops, often at its first step in the second functional, once it is predicted to gain under 4 meV more in the first or 8 meV in the second, and that gain is counted. One that runs out of steps may have up to 50 meV left. The size correction (after Kumagai and Oba) uses a static permittivity of 14.3.", "This Li has no valence electron left to give once the defect's charge is −1, so at +1 the further holes are on the host's atoms. Only the nearest neighbours are listed, so longer bonds may be left out.", "The remaining notes are on the crystal's structure and ground state.", "The gap in r²SCAN is typically 20 to 30% too narrow, by our tests."], "caution": "Some of these results are doubtful; see the notes after them.", "structure": {"cell": {"a": 5.859, "b": 16.909, "c": 5.859, "beta": 109.48}, "sites": [["Ca", "2a", 0, 0, 0], ["Ca", "4g", 0, 0.2006, 0], ["Ca", "4g", 0, 0.4008, 0], ["Ca", "4h", 0, 0.0994, 0.5], ["Ca", "4h", 0, 0.301, 0.5], ["Cd", "2d", 0, 0.5, 0.5], ["O", "4i", 0.2477, 0, 0.7522], ["O", "8j", 0.2481, 0.1006, 0.248], ["O", "8j", 0.2501, 0.1998, 0.75]], "relaxed_in": "r²SCAN", "starting_structure": "a guess, made by putting other elements into another crystal's structure, and relaxing or resizing it with learned potentials"}, "values": {"host_band_gap_eV": 6.5, "stable_charges": [1, 0, -1], "further_charges_may_be_stable": true, "transition_levels": [{"charges": "+1/0", "above_valence_band_eV": 0.96, "below_conduction_band_eV": 5.54}, {"charges": "0/-1", "above_valence_band_eV": 1.65, "below_conduction_band_eV": 4.85}]}, "ground_state": {"method": "r²SCAN", "program": "our DFT code", "energy_above_hull_meV_per_atom": 0, "magnetic_order": "none"}, "notes_on_the_results": {"notes": ["VASP then ran DD-RSH-CAM on three of the defect's structures and on the perfect cell, with the atoms held. Those are the states that were stable in r²SCAN or might become so, and the hybrid hasn't tested any other charge. The valence-band top is the perfect cell's highest level, moved by r²SCAN's step from its k-point to the true top, and the gap of 6.5 eV is DD-RSH-CAM's by our DFT code. DD-RSH-CAM's share of exact exchange falls from 100% at short range to 27% at long range, which is the inverse of the crystal's electronic permittivity, and is half way between at 0.3 Å.", "As the Fermi level rises through the gap, the defect's charge goes from +1 to 0, then −1. (+1/0) lies 0.96 eV above the valence-band top and 5.54 eV below the conduction-band bottom. (0/−1) lies 1.65 eV above the valence-band top and 4.85 eV below the conduction-band bottom.", "Counting from the valence-band top, the study from r²SCAN's energies, in HSE06's gap of 5.1 eV, has (0/−1) at 0.91 eV. That puts (0/−1) 4.18 eV below HSE06's conduction-band bottom. That study's energy at a charge of 0 isn't plain r²SCAN's, whose self-interaction tends to spread a carrier. The trapped hole's energy is taken from its orbital, as calculated in the same structure without that carrier.", "At a charge of −1, it has 6 O at 2.41 to 2.47 Å, where Cd had 6 O at 2.41 Å. At a charge of 0, with one unpaired electron and 85% of the atoms' spin on one O, it has 5 O at 2.08 to 2.49 Å, where Cd had 6 O at 2.41 Å (of which 1 O is now 2.80 Å away), and lies 0.3 Å off the site. At a charge of +1, it has 6 O at 1.98 to 2.56 Å, where Cd had 6 O at 2.41 Å, and lies 0.3 Å off the site, and 2 O atoms have moved 1.0 Å towards the defect's site, and two O have formed a bond of 1.54 Å.", "At a charge of +1, DD-RSH-CAM leaves a force of 0.9 eV/Å, net of any in the perfect cell, on an atom, so that state might gain up to some tenths of an eV by relaxing. With self-interaction taken out, the study in r²SCAN traps a hole 0.91 eV from the valence-band top, at a charge of 0. Methods can differ by half an eV or more on such a carrier, even on one structure.", "No starting structure put a second hole into the first one's distortion, so a state with two may lie lower than any here, which would deepen its level or add one.", "In the study in r²SCAN, the last hole at a charge of +1 is bound hardly more deeply, if at all, than one that traps itself in the perfect crystal, which gains 0.51 eV with its self-interaction avoided. So it may belong or pass to the host, and that charge may not be stable. In our tests on nine oxides of Zn, Cd or main-group metals, DD-RSH-CAM's gap was always wider than the measured one, by 0.7 eV on average. So this gap may be too wide, and levels may lie nearer one edge or both than is given."]}, "run_times": {"this_property": ["Our DFT code, r²SCAN DFPT permittivity and Born charges with their ground state (20 atoms, 40 k-points, further k-points of its own for the field's response): 59 s on 16 vCPUs (Intel Xeon).", "Our DFT code, RPA@r²SCAN dielectric matrix at one q-point with its ground state (20 atoms, 3 k-points, 1,141 empty bands, 150 eV screening cutoff): 20 s on 16 vCPUs (AMD EPYC).", "Our DFT code, DD-RSH-CAM single point (20 atoms, 24 k-points): 95 s on 16 vCPUs (Intel Xeon).", "Our DFT code, DD-RSH-CAM's screened stand-in single point with band energies (20 atoms, 24 k-points, bands at 4 k-points): 2.8 min on 16 vCPUs (Intel Xeon).", "Our DFT code, r²SCAN single point (20 atoms, 40 k-points): 22 s on 4 vCPUs (Intel Xeon).", "Our DFT code, HSE06 single point with band energies (20 atoms, 24 k-points, bands at 4 k-points): 3.2 min on 16 vCPUs (Intel Xeon).", "Our DFT code, r²SCAN single point with band energies (20 atoms, 75 k-points, bands at 4 k-points): 43 s on 4 vCPUs (Intel Xeon).", "Our DFT code, r²SCAN DFPT Γ-point phonons, permittivity and Born charges with their ground state (20 atoms, 40 k-points, further k-points of its own for the field's response): 29 s on 16 vCPUs (AMD EPYC).", "pydefect, finite-size charge corrections, 14 runs: 2 to 4 s each on 4 vCPUs (AMD EPYC), summing to 47 s.", "Its runs, timed or not, include those on the perfect crystal, and the semilocal search for the defect's structures."]}}